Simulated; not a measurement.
{"formula": "SrAu2Al4", "space_group": "Pnma", "property": "electric field gradients and quadrupole couplings", "method": {"name": "r²SCAN", "program": "dft", "known_error": "These runs use's own PAW data, which differ from the ground state's."}, "notes": ["The gradients are for atoms at rest. Vzz is the tensor's principal value of largest size. A coupling is the size of eQVzz/h, for the isotope's tabulated quadrupole moment Q (Stone, IAEA, INDC(NDS)-0833, 2021). A site's number counts its element's sites in the structure's order.", "Spin–orbit coupling is left out, which can move the gradients at and beside Au. In our tests it moved some heavy elements' by next to nothing, and Bi's in Bi₂Se₃ by over half."], "caution": "Some of these results are doubtful; see the notes after them.", "structure": {"cell": {"a": 17.598, "b": 4.28, "c": 7.422}, "sites": [["Sr", "4c", 0.1143, 0.25, 0.01], ["Au", "4c", 0.2371, 0.25, 0.535], ["Au", "4c", 0.4606, 0.25, 0.8224], ["Al", "4c", 0.0948, 0.25, 0.4954], ["Al", "4c", 0.3016, 0.25, 0.2209], ["Al", "4c", 0.3087, 0.25, 0.8395], ["Al", "4c", 0.4576, 0.25, 0.2083]], "relaxed_in": "r²SCAN", "starting_structure": "a calculated one from the Alexandria database"}, "values": {"sites": {"Sr": {"Vzz_1e21_V_per_m2": 2.12, "asymmetry": 0.46, "isotope": "87Sr", "quadrupole_coupling_size_MHz": 15.6, "highest_NQR_line_MHz": 2.56}, "Au1": {"Vzz_1e21_V_per_m2": -2.73, "asymmetry": 0.09, "Vzz_axis": "at 25° to its shortest bond (to Al)", "isotope": "197Au", "quadrupole_coupling_size_MHz": 36.1, "highest_NQR_line_MHz": 18.1}, "Au2": {"Vzz_1e21_V_per_m2": 18.1, "asymmetry": 0.43, "Vzz_axis": "at 86° to its shortest bond (to Al)", "isotope": "197Au", "quadrupole_coupling_size_MHz": 239, "highest_NQR_line_MHz": 123}, "Al1": {"Vzz_1e21_V_per_m2": -1.65, "asymmetry": 0.72, "isotope": "27Al", "quadrupole_coupling_size_MHz": 5.84, "highest_NQR_line_MHz": 1.62}, "Al2": {"Vzz_1e21_V_per_m2": -1.06, "asymmetry": 0.06, "isotope": "27Al", "quadrupole_coupling_size_MHz": 3.77, "highest_NQR_line_MHz": 1.13}, "Al3": {"Vzz_1e21_V_per_m2": -1.05, "asymmetry": 0.41, "isotope": "27Al", "quadrupole_coupling_size_MHz": 3.73, "highest_NQR_line_MHz": 1.09}, "Al4": {"Vzz_1e21_V_per_m2": 2.67, "asymmetry": 0.24, "isotope": "27Al", "quadrupole_coupling_size_MHz": 9.46, "highest_NQR_line_MHz": 2.8}}}, "ground_state": {"method": "r²SCAN", "program": "dft", "energy_above_hull_meV_per_atom": 9, "magnetic_order": "none"}, "notes_on_the_results": {"notes": ["At Au1, a coarser mesh of k-points changes the gradient by 19%.", "By Löwdin's projections in the DFT code, Au1's d orbitals hold 9.51 electrons, and dxy + dx²−y² − (dxz + dyz)/2 − dz² is 0.00, with z along the axis of Vzz; Au2's d orbitals hold 9.53 electrons, and dxy + dx²−y² − (dxz + dyz)/2 − dz² is −0.07, with z along the axis of Vzz. These counts move charge from anions to cations, so they compare only between sites with like neighbours, and to about 0.03 electron. A positive imbalance makes Vzz more positive, but uneven p orbitals, which aren't counted, often outweigh it.", "The gradient at Au1 and Au2 is less sure than the known error says. Those of linear gold(I) were 11 to 38% too small, and those of square-planar gold(III) up to 1.9 mm/s off, most of all where the measured one is near zero.", "At Sr, Al1, Al2, Al3 and Al4, a coarser mesh of k-points may change the gradient by up to a quarter, or by 0.04 × 10²¹ V/m² where it is small."]}, "run_times": {"this_property": ["r²SCAN single point with electric field gradients (28 atoms, 180 k-points): 2.0 min on 4 vCPUs (Intel Xeon).", "r²SCAN single point with electric field gradients on a coarser k-mesh as a check (28 atoms, 100 k-points): 35 s on 4 vCPUs (Intel Xeon).", "r²SCAN single point (28 atoms, 160 k-points): 42 s on 16 vCPUs (Intel Xeon).", "Together these used 22 vCPU-minutes."]}}